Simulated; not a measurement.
{"formula": "Fe2ZrAl", "space_group": "Fm-3m", "property": "plasma frequency and Fermi velocity", "method": {"name": "r²SCAN", "program": "The DFT code and BoltzTraP2 26.3.1", "known_error": "In our tests on 28 metals, its plasma frequencies missed the measured ones by 13% in the median and were mostly too high, most of all in the magnets Fe and FeSn, at 1.7 and 2.6 times the measured."}, "notes": ["BoltzTraP2 interpolated the bands from 1056 irreducible k-points. The sums over the Fermi surface are at 300 K, without spin–orbit coupling, averaged over magnetic domains. The plasma frequency is Drude's, unscreened. All electrons are taken to have one mean free path λ, which isn't calculated. Correlations that make electrons heavier are left out.", "These are the figures of the magnetic order that is given, and can change much with that order.", "The remaining notes are on the crystal's structure and ground state.", "r²SCAN puts the magnetic metals Cr, Fe and Co too low in energy beside many of their compounds, so one that has been made can seem unstable, most of all where that element is among its competing phases.", "r²SCAN can give a metal moments that are too large, or that the real one lacks, and can choose the wrong order."], "caution": "The crystal's structure or ground state is in some doubt; see the notes after the results.", "values": {"plasma_frequency_eV": 3.01, "rms_fermi_velocity_1e5_m_per_s": 2.26, "resistivity_times_mean_free_path_1e-16_ohm_m2": 13.1}, "structure": {"cell": {"a": 6.183}, "sites": [["Fe", "8c", 0.25, 0.25, 0.25], ["Zr", "4a", 0, 0, 0], ["Al", "4b", 0.5, 0.5, 0.5]], "relaxed_in": "r²SCAN", "starting_structure": "a calculated one from the Open Quantum Materials Database"}, "ground_state": {"method": "r²SCAN", "program": "dft", "energy_above_hull_meV_per_atom": 170, "magnetic_order": "antiferromagnetic"}, "notes_on_the_results": {"notes": ["On their own k-mesh, these sums have 1.00 states per eV and atom at the Fermi level.", "The remaining notes are on the crystal's structure and ground state.", "In its magnetic order, a distortion strains the crystal by up to 1.7%, which is averaged out in the structure that is given."]}, "run_times": {"this_property": ["r²SCAN single point with band energies, 8 runs (8 atoms, 2,048 k-points, spin-polarised): from 21 s (bands at 320 k-points) to 1.8 min (bands at 168 k-points) on 16 vCPUs, summing to 6.4 min.", "BoltzTraP2, band interpolation and Boltzmann transport, 4 runs (8 atoms, 12 bands): from 4 s (75 irreducible k-points) to 10 s (1,056 irreducible k-points) on 4 vCPUs (AMD EPYC), summing to 23 s.", "Together these used 1.7 vCPU-hours."]}}